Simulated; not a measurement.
{"guest": "H", "face": "Mo(110)", "about": "H on the face and between the atoms under it. That bears on whether it gathers at the face of a growing film of Mo, or is buried in it. The face was cut from the crystal with a = 3.15 Å.", "coverage": "6 H atoms in the cell, or 10.7 on each nm². One goes under the face while the others stay on their sites.", "method": "Plane-wave PAW DFT in VASP 6.6.1, with its usual datasets at 450 eV. rev-vdW-DF2 made the structures, from the proposals of the learned potential PET-MAD. RPBE, BEEF-vdW and r²SCAN+rVV10 are single points on those, with all lengths scaled to each one's own lattice. The face is an ideal one, in a small cell with no other defect, and energies are electronic unless they say otherwise. The slab is Mo48, 11.1 Å thick with its lowest 16 atoms held, in a cell of 0.56 nm² by 24.6 Å. Its k-mesh is 3×3 for structures and 5×5 for energies, which are extrapolated from a Gaussian smearing of 0.2 eV, and have a dipole correction. The slab's runs have no spin, and each state was tested for a magnet from one start in rev-vdW-DF2. Against rev-vdW-DF2's, lengths are +0.9% in RPBE, +0.6% in BEEF-vdW, +0.0% in r²SCAN+rVV10. A depth is measured from the surface that a ball of radius 4 Å traces as it rolls over the film's nuclei. An atom is on the face where that is negative, shallow down to 2.15 Å, and deep from there to 4.3 Å.", "search": "PET-MAD relaxed 64 layers on the lone atom's sites, and DFT 3 of them. The layer is the lowest whose atoms all stay apart and on the face. The atom that goes under is PET-MAD's most weakly bound, among those whose removal moves no other by over 0.9 Å, if there are any. PET-MAD relaxed 480 starts of that atom, on the face and under it, and found 111 minima that leave the other atoms on their sites. DFT relaxed the lowest few of each zone, and also started in up to three shallow holes where PET-MAD has no minimum. A zone's state is the lowest that ended there. Any structure in which whole planes of the film had slid was set aside, even if lower, since these values are for the unfaulted film. PET-MAD then tried 96 bands between near minima, and 48 pushes of the atom. A top is the highest saddle that DFT converged on the lowest route that was found between two states, and was followed down on both sides. A route may begin at any site on the face whose depth is less than −0.8 Å, since moves along the face are taken to be easier. A lower state or route may exist, and a hop this near the face needn't have the bulk's barrier.", "known_errors": ["Our check against measurements, mostly quoted ones, had only lone atoms in pure metals, with no halogen and only two on a lattice site. It added the interstitials' zero-point energies. For the deepest H's energy against the enthalpy of solution in the bulk, in 14 cases (H), rev-vdW-DF2 was off by a mean 0.11 eV (24% of their mean size), and by 21% in the changes between them, which met our mark. The first figure is 42% in RPBE, 52% in BEEF-vdW and 23% in r²SCAN+rVV10. For the face's state against the deepest, beside the enthalpy of segregation, in 15 cases (C, S, Si and H), rev-vdW-DF2 was off by a mean 0.29 eV (23% of their mean size), and by 56% in the changes between them, which missed our mark. The first figure is 25% in RPBE, 25% in BEEF-vdW and 30% in r²SCAN+rVV10. Those on a lattice site were off by 0.70 eV (50%) and 0.75 eV (79%), against measurements that we had marked beforehand as weak.", "For the barriers against measured ones, most of which are of diffusion in the bulk and were set beside the inner hop's, in 15 cases (C, H, N and O), rev-vdW-DF2 was off by a mean 0.24 eV (18% of their mean size), and by 34% in the changes between them, which missed our mark. The first figure is 17% in RPBE, 19% in BEEF-vdW and 19% in r²SCAN+rVV10.", "In random samples, the differences between a case's states and tops moved by a mean 0.01 eV (1% of their mean size) and at most 0.10 eV, in 174 cases, with two more k-points each way in rev-vdW-DF2. Lone atoms' formation energies then moved by a mean 0.01 eV (1% of their mean size) and at most 0.14 eV, in 171 cases. The Bader charges' grid wasn't tested.", "Our DFT code, a second code with its own datasets, differed on the energies between states and tops by a mean 0.02 eV (1% of their mean size) and at most 0.14 eV, in 122 cases, and in r²SCAN+rVV10 by a mean 0.02 eV (1% of their mean size) and at most 0.15 eV, in 122 cases. It didn't repeat the formation energies.", "On lattice sites, a larger slab moved those differences in rev-vdW-DF2 by a mean 0.11 eV (13% of their mean size) and at most 0.53 eV, in 18 cases, and the formation energies by a mean 0.09 eV (5% of their mean size) and at most 0.59 eV, in 20 cases.", "Between the atoms, a larger slab moved those differences in rev-vdW-DF2 by a mean 0.08 eV (4% of their mean size) and at most 0.37 eV, in 9 cases, and the formation energies by a mean 0.05 eV (4% of their mean size) and at most 0.20 eV, in 9 cases.", "With three times the starts, on the same potential, 1 of 119 states and 1 of 15 tops were new or over 0.05 eV lower."], "states": {"on the face": {"mean_formation_energy_eV": {"from": "½ H2, in the gas", "rev-vdW-DF2": -0.7, "RPBE": -0.57, "BEEF-vdW": -0.55, "r²SCAN+rVV10": -0.8, "range": "0.25 eV, 38% of their mean size", "signs": "agree"}, "in_rev-vdW-DF2": {"depth_Å": -1.44, "height_over_the_clean_face's_outermost_atoms_Å": 1.15, "nearest_neighbours_Å": {"Mo": [1.92, 2.02, 2.04]}, "nearest_other_guest_Å": 2.73, "bader_charge_e": -0.42, "largest_move_of_a_film_atom_Å": 0.08, "strain_energy_of_the_film_without_its_guests_on_the_structures_mesh_eV": 0.12, "wavenumbers_cm-1": "774 823 1187", "it_and_its_neighbours_Å": "H 0.00 0.00 1.15; Mo 0.94 1.28 0.08; Mo -1.65 0.35 0.05; Mo 0.90 -1.46 0.04; H 2.58 0.87 1.16; H -3.28 -1.97 1.16; H 0.01 -2.76 1.16; H -2.52 1.78 1.15; H 0.04 2.73 1.17"}}, "shallow": {"energy_over_that_on_the_face_eV": {"rev-vdW-DF2": 1.05, "RPBE": 1.04, "BEEF-vdW": 1.06, "r²SCAN+rVV10": 1.11, "range": "0.07 eV, 7% of their mean size", "signs": "agree"}, "in_rev-vdW-DF2": {"depth_Å": 0.08, "height_over_the_clean_face's_outermost_atoms_Å": -0.38, "nearest_neighbours_Å": {"Mo": [1.84, 1.85, 1.87, 1.89], "H": [2.05]}, "nearest_other_guest_Å": 2.05, "bader_charge_e": -0.47, "largest_move_of_a_film_atom_Å": 0.18, "strain_energy_of_the_film_without_its_guests_on_the_structures_mesh_eV": 0.45, "wavenumbers_cm-1": "1042 1412 1443", "it_and_its_neighbours_Å": "H 0.00 0.00 -0.38; Mo 1.70 -0.45 0.16; Mo -1.01 -1.48 0.07; Mo -1.03 1.49 0.09; Mo 0.34 0.49 -2.17; H 0.77 1.06 1.20; H -1.94 -2.75 1.15; H -2.64 1.75 1.26; H 0.73 -1.74 1.20; H 3.30 -0.79 1.25"}}, "deep": {"energy_over_that_on_the_face_eV": {"rev-vdW-DF2": 1.24, "RPBE": 1.22, "BEEF-vdW": 1.25, "r²SCAN+rVV10": 1.3, "range": "0.08 eV, 6% of their mean size", "signs": "agree"}, "in_rev-vdW-DF2": {"depth_Å": 3.01, "height_over_the_clean_face's_outermost_atoms_Å": -3.23, "nearest_neighbours_Å": {"Mo": [1.84, 1.84, 1.84, 1.85]}, "nearest_other_guest_Å": 4.8, "bader_charge_e": -0.48, "largest_move_of_a_film_atom_Å": 0.12, "strain_energy_of_the_film_without_its_guests_on_the_structures_mesh_eV": 0.3, "wavenumbers_cm-1": "1014 1477 1514", "it_and_its_neighbours_Å": "H 0.00 0.00 -3.23; Mo 1.33 0.45 -4.41; Mo -0.01 1.41 -2.04; Mo 0.00 -1.43 -2.07; Mo -1.34 -0.49 -4.40; H -2.24 0.92 1.19; H -0.38 -1.89 1.19; H 2.96 -2.68 1.19; H 0.38 1.85 1.18; H 2.93 2.79 1.21"}}}, "barriers": {"rates": "By transition-state theory for one atom, at kT/h over the highest in free energy of the top and the two states, with no tunnelling or count of equivalent paths. Only that atom vibrates, harmonically and as in rev-vdW-DF2, with modes under 50 cm⁻¹ raised to that. At a top it has the two modes across its own motion.", "°C": [200, 300, 400], "from the face to the shallow state": {"route": "PET-MAD's route has 3 saddles, of which DFT tried the highest 1. DFT tried the tops of 3 routes.", "inward": {"barrier_eV": {"rev-vdW-DF2": 1.08, "RPBE": 1.06, "BEEF-vdW": 1.08, "r²SCAN+rVV10": 1.15, "range": "0.09 eV, 8% of their mean size"}, "rev-vdW-DF2_zero_point_change_to_the_top_eV": 0.0, "rev-vdW-DF2_prefactor_at_300_°C_per_s": "9.0e+12", "log10_rate_constant_per_s": {"rev-vdW-DF2": [1.0, 3.1, 4.6], "RPBE": [1.1, 3.2, 4.7], "BEEF-vdW": [0.9, 3.0, 4.5], "r²SCAN+rVV10": [0.4, 2.6, 4.2], "range": [0.7, 0.6, 0.5]}}, "outward": {"barrier_eV": {"rev-vdW-DF2": 0.03, "RPBE": 0.02, "BEEF-vdW": 0.02, "r²SCAN+rVV10": 0.04, "range": "0.02 eV, of values near zero"}, "rev-vdW-DF2_zero_point_change_to_the_top_eV": -0.06, "rev-vdW-DF2_prefactor_at_300_°C_per_s": "1.1e+13", "log10_rate_constant_per_s": {"rev-vdW-DF2": [13.0, 13.1, 13.1], "RPBE": [13.0, 13.1, 13.1], "BEEF-vdW": [13.0, 13.1, 13.1], "r²SCAN+rVV10": [13.0, 13.1, 13.1], "range": [0.0, 0.0, 0.0]}}, "top_in_rev-vdW-DF2": {"depth_Å": -0.0, "height_over_the_clean_face's_outermost_atoms_Å": -0.29, "nearest_neighbours_Å": {"Mo": [1.83, 1.84, 1.86, 1.94], "H": [2.21]}, "nearest_other_guest_Å": 2.21, "bader_charge_e": -0.47, "largest_move_of_a_film_atom_Å": 0.18, "strain_energy_of_the_film_without_its_guests_on_the_structures_mesh_eV": 0.42, "wavenumbers_cm-1": "1286 1569", "it_and_its_neighbours_Å": "H 0.00 0.00 -0.29; Mo 1.70 -0.54 0.12; Mo -1.06 1.46 0.10; Mo -1.02 -1.51 0.06; Mo 0.31 0.44 -2.16; H 0.46 1.43 1.32; H -1.96 -2.78 1.15; H -2.68 1.71 1.26; H 0.70 -1.78 1.19; H 3.30 -0.85 1.23"}, "minima_on_its_two_sides_in_rev-vdW-DF2": {"outer": {"is": "with a further guest on another site", "depth_Å": -1.41, "eV_against_the_top_on_the_structures_mesh": -0.88}, "inner": {"is": "shallow", "depth_Å": 0.08, "eV_against_the_top_on_the_structures_mesh": -0.04}}}, "from the shallow state to the deep state": {"route": "PET-MAD's route has 12 saddles, of which DFT tried the highest 4.", "inward": {"no_single_barrier_or_rate": "In rev-vdW-DF2 on the structures' mesh, the route passes a minimum 1.03 eV under this state, at a depth of -1.4 Å, from which it has to climb 1.53 eV. That minimum would hold the atom, and the top's height wouldn't give the time that this way takes.", "top_over_this_state_eV": {"rev-vdW-DF2": 0.51, "RPBE": 0.49, "BEEF-vdW": 0.5, "r²SCAN+rVV10": 0.53, "range": "0.04 eV, 8% of their mean size"}}, "outward": {"no_single_barrier_or_rate": "In rev-vdW-DF2 on the structures' mesh, the route passes a minimum 1.21 eV under this state, at a depth of -1.4 Å, from which it has to climb 1.07 eV. That minimum would hold the atom, and the top's height wouldn't give the time that this way takes.", "top_over_this_state_eV": {"rev-vdW-DF2": 0.32, "RPBE": 0.32, "BEEF-vdW": 0.32, "r²SCAN+rVV10": 0.35, "range": "0.03 eV, 9% of their mean size"}}, "top_in_rev-vdW-DF2": {"depth_Å": 1.94, "height_over_the_clean_face's_outermost_atoms_Å": -2.11, "nearest_neighbours_Å": {"Mo": [1.77, 1.78, 1.84, 2.19]}, "nearest_other_guest_Å": 3.63, "bader_charge_e": -0.46, "largest_move_of_a_film_atom_Å": 0.14, "strain_energy_of_the_film_without_its_guests_on_the_structures_mesh_eV": 0.46, "wavenumbers_cm-1": "1243 2029", "it_and_its_neighbours_Å": "H 0.00 0.00 -2.11; Mo 1.67 -0.60 -2.14; Mo -1.13 1.37 -2.14; Mo -1.06 -1.50 -2.10; Mo 0.20 0.33 0.05; H -0.67 1.73 1.18; H 1.15 -1.03 1.17; H -3.21 -1.84 1.18; H 1.92 2.69 1.18; H -0.66 -3.63 1.19"}, "minima_on_its_two_sides_in_rev-vdW-DF2": {"outer": {"is": "shallow", "depth_Å": 1.44, "eV_against_the_top_on_the_structures_mesh": -0.18}, "inner": {"is": "deep", "depth_Å": 2.55, "eV_against_the_top_on_the_structures_mesh": -0.25}}}}, "doubts": ["Some of these results are doubtful; see the notes after them."], "notes_on_the_results": {"doubts": ["The top before the shallow state is mainly a motion of other atoms than the one that goes in, so its prefactors are rough."]}, "run_times": ["rev-vdW-DF2 single points on a crystal at several volumes in VASP (1 atoms): 353 s on 16 vCPUs (AMD EPYC).", "RPBE single points on a crystal at several volumes in VASP (1 atoms): 25 s on 16 vCPUs (AMD EPYC).", "BEEF-vdW single points on a crystal at several volumes in VASP (1 atoms): 420 s on 16 vCPUs (AMD EPYC).", "r²SCAN+rVV10 single points on a crystal at several volumes in VASP (1 atoms): 94 s on 16 vCPUs (AMD EPYC).", "a search with the learned potential PET-MAD, 9 runs (48 to 54 atoms): 13 to 2,967 s each on 16 vCPUs (AMD EPYC, Intel Xeon).", "rev-vdW-DF2 relaxation of a slab in VASP, with the learned potential PET-MAD choosing the steps, 19 runs (48 to 54 atoms): 621 to 1,556 s each on 16 vCPUs (AMD EPYC, Intel Xeon).", "rev-vdW-DF2 single point on a slab in VASP, with Bader's charges by critic2, 10 runs (48 to 54 atoms): 674 to 1,116 s each on 16 vCPUs (AMD EPYC).", "RPBE, BEEF-vdW and r²SCAN+rVV10 single points on a slab in VASP, 6 runs (48 to 54 atoms): 2,529 to 4,551 s each on 16 vCPUs (AMD EPYC, Intel Xeon).", "rev-vdW-DF2 test for spin in VASP (48 atoms): 1,898 s on 16 vCPUs (AMD EPYC).", "rev-vdW-DF2 test for spin, force constants of a guest, and single point without it in VASP, 6 runs (54 atoms): 2,482 to 4,729 s each on 16 vCPUs (AMD EPYC).", "rev-vdW-DF2 search for a saddle in VASP, with the learned potential PET-MAD choosing the steps, 8 runs (54 atoms): 1,141 to 2,506 s each on 16 vCPUs (AMD EPYC, Intel Xeon).", "rev-vdW-DF2 relaxations from a saddle's two sides in VASP, with the learned potential PET-MAD choosing the steps, 2 runs (54 atoms): 2,157 to 2,357 s each on 16 vCPUs (AMD EPYC, Intel Xeon).", "rev-vdW-DF2 relaxation of a molecule, and its single points in four functionals, in VASP (2 atoms): 132 s on 16 vCPUs (AMD EPYC)."]}